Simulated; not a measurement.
{"formula": "RaAgAmTe3", "space_group": "Cmcm", "property": "orbital make-up of the electronic states", "method": {"name": "r²SCAN+rVV10, with Löwdin's projections of the states", "program": "our DFT code", "known_error": "In our tests on 61 crystals, our DFT code and VASP agreed within 0.05 eV on a centre and 1 point on a share nine times in ten, but another choice of orbitals often changes a share by 10 to 60% of itself, and typically moves a centre by 0.1 eV, or by 0.3 for an early metal's d and 0.7 for a metal's p."}, "notes": ["Our DFT code projects the states on free atoms' orbitals, made orthogonal by Löwdin's method, and our own script averages over energy, so counts and shares are approximate.", "A shell's centre is the mean energy of the middle 80% of its filled states, over all its element's atoms, and its marks are the means around their 10% and 90% points. Its count includes its share of the bonds, so a formally empty shell has one too.", "Energies are from the Fermi level, and states are counted down to −12 eV, or −17 for Am 6d, Te 5s and Te 5p. A shell may have gaps between its marks, so its centre is a mean and needn't be a level. Weight in a distant band can pull a mark far out, and the centre too.", "In reality the 5f states of Am are much changed by spin–orbit coupling and by correlation, which are left out, so their figures are only a rough guide.", "Densities of states are of both spins, and are converged to about 5%, except beside narrow peaks and in dips. Those at the Fermi level are averaged over about 0.1 eV, so beside a steep edge they take in its tail.", "The rest of the states lies in shells that aren't named, such as most elements' outer s, or in no orbital, as between the atoms. Most metals' empty p shells aren't projected on, so their neighbours' counts and shares take in part of that weight.", "The empty d shell of Ra is projected on for the shares, and not for the counts.", "The d shells of Ra and Am are wide enough to take in part of the neighbours' states, so their weight in the filled states and at the Fermi level can be too high.", "These states are calculated without spin–orbit coupling, which would split Te 5p.", "The remaining notes are on the crystal's structure and ground state.", "Nearly all the compounds of Am and Ra from which the hull is built are copies of like elements' compounds, so a missing competing phase is likelier than usual.", "A partly filled 5f shell has several states in r²SCAN, and a calculation can end in one that is up to 0.1 eV per atom above the lowest, with another gap and another ranking of the magnetic orders. In our tests, r²SCAN's volumes for metals with moments on americium ran from 4 to 15% too large. In our tests against measurement, r²SCAN bound trivalent americium too weakly, by about 0.8 eV for each Am atom, and tetravalent by 0.4. So it can make americium divalent where it really isn't.", "The ground state's moments on americium are the spins alone, without the orbital moments that spin–orbit coupling brings. In trivalent americium, the usual kind, the orbital moment cancels the spin, so americium may really have no moment.", "DFT can miss strong correlation in the 5f bands of americium, so the real states at the Fermi level may be quite different.", "r²SCAN+rVV10 can give a metal moments that are too large, or that the real one lacks, and can choose the wrong order."], "caution": "The crystal's structure or ground state is in some doubt; see the notes after the results.", "structure": {"cell": {"a": 4.616, "b": 15.132, "c": 11.645}, "sites": [["Ag", "4c", 0, 0.4672, 0.25], ["Ra", "4c", 0, 0.7523, 0.25], ["Am", "4a", 0, 0, 0], ["Te", "4c", 0, 0.0737, 0.25], ["Te", "8f", 0, 0.3611, 0.0526]], "relaxed_in": "r²SCAN+rVV10", "starting_structure": "a guess, made by putting other elements into another crystal's structure, with its cell estimated from like compounds, by learned potentials and a fit to DFT's volumes"}, "values": {"filled_shells": {"Ag 4d": {"electrons_per_atom": 9.9, "centre_eV": -4.25, "lower_mark_eV": -4.6, "upper_mark_eV": -2.5}, "Am 6d": {"electrons_per_atom": 2.1, "centre_eV": null, "lower_mark_eV": null, "upper_mark_eV": -1.1}, "Am 5f": {"electrons_per_atom": 6.6, "centre_eV": -0.63, "lower_mark_eV": -1.3, "upper_mark_eV": -0.2}, "Te 5s": {"electrons_per_atom": 1.7, "centre_eV": -10.53, "lower_mark_eV": -11.6, "upper_mark_eV": -8.9}, "Te 5p": {"electrons_per_atom": 4.7, "centre_eV": -2.05, "lower_mark_eV": -4.1, "upper_mark_eV": -0.8}}, "states_at_the_fermi_level_per_eV_per_atom": 0.51, "mean_states_per_eV_per_atom_in_ranges_from_the_fermi_level": {"−1.5 to 0 eV": 1.34, "−0.3 to 0 eV": 0.76, "0 to 0.3 eV": 0.45, "0 to 1.5 eV": 0.11}, "shares_at_the_fermi_level_percent": {"Am 5f": 56, "Te 5p": 33, "Am 6d": 3, "Ra 6d": 3, "Ag 4d": 2, "Te 5s": 1, "the rest": 2}, "states_at_the_fermi_level_per_eV_per_atom_of_its_element": {"Ag 4d": 0.063, "Ra 6d": 0.082, "Am 6d": 0.089, "Am 5f": 1.71, "Te 5s": 0.005, "Te 5p": 0.34}}, "ground_state": {"method": "r²SCAN+rVV10", "program": "our DFT code", "energy_above_hull_meV_per_atom": 0, "magnetic_order": "antiferromagnetic", "kind_of_order_is_decided_in_this_method": false}, "notes_on_the_results": {"notes": ["Part of Am 6d lies far down, among the s bands, which pull its lower mark down to −10.7 eV, and can pull its centre too, which comes out at −3.68 eV, so neither is given as a value.", "Within 1.5 eV of the Fermi level the density of states, per eV and atom and averaged over about 0.1 eV, is highest (2.49) at −0.55 eV. It stays above half of that from −0.83 to −0.43 eV. Unaveraged, it is under 0.002, as in a gap or a very light band, from about +0.68 to +1.43 eV.", "The remaining notes are on the crystal's structure and ground state.", "The magnetic order is undecided, since the lowest states are too close to rank with confidence.", "Spin–orbit coupling takes the ground state's density of states at the Fermi level from 0.51 to 0.65 per eV per atom."]}, "run_times": {"this_property": ["Our DFT code, r²SCAN+rVV10 single point with density of states, 2 runs (24 atoms, 72 k-points, 420-point k-mesh for the density of states, spin-polarised): 8.8 to 10 min each on 16 vCPUs (Intel Xeon).", "Of these, the runs added for the analysis of the shells (methods run: r²SCAN+rVV10) used 2.8 vCPU-hours.", "Of these, the runs added for the analysis of the Fermi level (methods run: r²SCAN+rVV10) used 2.4 vCPU-hours.", "A calculation may also rest on runs that weren't added for it."]}}